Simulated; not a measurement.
{"reaction": "Si(OH) → Si + OH", "what": "Loss of OH from hydroxosilicon as a radical, in the gas", "ligands": {"OH": "hydroxo"}, "about": "Each species is calculated as one uncharged molecule in vacuum, in its lowest form found, whatever its form in a real solid, liquid or vapour. Molecules are chosen to fill series, and some have never been made.", "series": ["Loss of OH from M(OH) as a radical, in the gas", "Loss of X from SiX as a radical, in the gas", "Loss of OH from Si(OH)ₙ as a radical, in the gas"], "method": {"program": "The DFT code, in Gaussian basis sets, with all electrons and scalar relativity (X2C).", "structures": "Shapes, conformers and spins were searched with the learned potential OrbMol-v2. The lowest few of each spin were then relaxed in PBE0-D3(BJ), which also gave the harmonic vibrations. That used x2c-TZVPPall on C and H, and the energies' basis on other atoms.", "energies": "Single points on those structures, each with a search for lower electronic states, in x2c-TZVPPall (quadruple zeta from K on) with added diffuse functions, and with no counterpoise correction. Open shells are unrestricted, and so is a singlet where that lowers it. Each species has the spin that is lowest in ωB97M-V, which is the main method. ωB97M(2) is a double hybrid.", "CCSD(T)": "On restricted Hartree–Fock orbitals, in x2c-TZVPPall, plus MP2's change on going to x2c-QZVPPall with added diffuse functions. Hf to Hg instead have cc-pwCVTZ-PP and cc-pwCVQZ-PP, with core potentials. The valence is correlated, with any shells just under it, and the rest is frozen. It isn't extrapolated to a complete basis.", "thermal_terms": "An ideal gas at 1 bar, of rigid rotors with PBE0-D3(BJ)'s unscaled harmonic vibrations. The entropy of modes under about 100 cm⁻¹ is damped by Grimme's formula. Only one conformer counts, so entropies and free energies of floppy molecules are rough. All the methods share these terms, and the spin–orbit shift.", "charges_and_bond_orders": "Intrinsic charges and spin populations come from the DFT code's own form of intrinsic atomic orbitals, and bond orders are Wiberg–Mayer indices in similar orbitals.", "spin_orbit_coupling": "Only degenerate radicals' first-order lowering is counted, from their PBE0 orbitals, or for a free atom from the DFT code's built-in PBE atom."}, "check_against_measurements": "This reaction counts as unchecked, as the check had too few cases like it. On 36 measured main-group bond enthalpies (nearly all to H, halogens or alkyls, and none of them to Ga or In), ωB97M-V is off by a mean of 10 kJ/mol (3.1%), and passes the marks that were set beforehand.", "check_of_the_search": "Of 139 random reactions that were searched again, with 2.5 times the effort and other random starts, 0 of 263 species and 2 of 32 saddles came out over 4 kJ/mol lower. The largest fall in a barrier was 41 kJ/mol (13%). The reaction enthalpies moved by a mean of 0.1 kJ/mol (0.04%). That leaves out 1 whose repeat hadn't ended.", "products_less_reactants": {"enthalpy_at_298_K_kJ_per_mol": {"ωB97M-V": 496.9, "PBE0-D3(BJ)": 483.2, "r²SCAN-D4": 485.4, "ωB97M(2)": 491.2, "CCSD(T)": 484.5}, "agreement": "The 5 values agree on its sign. They span 14 kJ/mol, or 3% of ωB97M-V's.", "its_parts_kJ_per_mol": {"ωB97M-V electronic energy": 503.5, "spin–orbit shift": -2.7, "PBE0-D3(BJ) zero-point energy": -10.4, "heating to 298 K": 6.5}, "PBE0-D3(BJ)_entropy_at_298_K_J_per_mol_K": 113, "ωB97M-V_Gibbs_energy_at_1_bar_kJ_per_mol": {"298 K": 463, "500 K": 440, "700 K": 416}, "D3(BJ)_dispersion's_part_of_PBE0's_value_kJ_per_mol": 2.2}, "the_broken_bond_in_PBE0-D3(BJ)": {"ligand": "OH", "distances_Å": {"Si–O": 1.65}, "bond_order": 1.06, "relaxed_force_constant_N_per_m": 447, "ligand's_intrinsic_charge_e": -0.4, "ligand's_Bader_charge_e": -0.83, "electronic_energy_to_part_the_unrelaxed_fragments_kJ_per_mol": 489, "their_relaxation_afterwards_kJ_per_mol": {"the rest": 0, "the ligand": 0}}, "ceilings_on_the_rate": {"method": "A rough ceiling, as no path was searched: the equilibrium constant, times the rate at which the two products would rejoin if every collision of hard spheres 5 Å across did so, and at most kT/h. A barrier to rejoining, a change of spin or the need to line up makes the real rate lower, perhaps by powers of ten. It's the forward rate alone, in the high-pressure limit, so a small molecule at a reactor's pressure can be far slower, and a surface far faster. The rates aren't checked against measurements, and an error of 10 kJ/mol changes one 8-fold at 300 °C. The methods share their entropies, whose error can be tenfold too, and isn't in the spread.", "200 °C": {"log10_of_the_rate_per_s": {"ωB97M-V": -38.8, "PBE0-D3(BJ)": -37.3, "r²SCAN-D4": -37.6, "ωB97M(2)": -38.2, "CCSD(T)": -37.5}, "spread_across_methods_in_powers_of_ten": 1.5, "in_ωB97M-V": {"set_by": "the products' parting", "ΔH_kJ_per_mol": 499, "log10_of_the_prefactor_of_exp(−ΔH/RT)_per_s": 16.2}}, "300 °C": {"log10_of_the_rate_per_s": {"ωB97M-V": -29.3, "PBE0-D3(BJ)": -28.0, "r²SCAN-D4": -28.2, "ωB97M(2)": -28.8, "CCSD(T)": -28.1}, "spread_across_methods_in_powers_of_ten": 1.2, "in_ωB97M-V": {"set_by": "the products' parting", "ΔH_kJ_per_mol": 499, "log10_of_the_prefactor_of_exp(−ΔH/RT)_per_s": 16.2}}, "400 °C": {"log10_of_the_rate_per_s": {"ωB97M-V": -22.5, "PBE0-D3(BJ)": -21.5, "r²SCAN-D4": -21.7, "ωB97M(2)": -22.1, "CCSD(T)": -21.6}, "spread_across_methods_in_powers_of_ten": 1.1, "in_ωB97M-V": {"set_by": "the products' parting", "ΔH_kJ_per_mol": 500, "log10_of_the_prefactor_of_exp(−ΔH/RT)_per_s": 16.2}}}, "species": [{"species": "Si(OH)", "name": "hydroxosilicon", "formula": "HOSi", "spin": "doublet", "⟨S²⟩_in_ωB97M-V": 0.752, "spins_tried": ["doublet", "quartet"], "starts_relaxed": {"by the learned potential": 18, "by DFT, until clearly higher": 6}, "in_PBE0-D3(BJ)": {"bonds_to_the_centre": [{"ligand": "OH", "count": 1, "distances_Å": {"Si–O": 1.65}, "bond_order": 1.06, "relaxed_force_constant_N_per_m": 447, "ligand's_intrinsic_charge_e": -0.4}], "centre's_charge_e": {"intrinsic": 0.4, "Bader": 0.83}, "centre's_intrinsic_spin_population": 0.96, "dipole_moment_D": 1.44, "highest_filled_level_eV": -4.7, "orbital_gap_eV": 2.49, "zero_point_energy_kJ_per_mol": 33.0, "entropy_at_298_K_J_per_mol_K": 239, "strongest_harmonic_infrared_bands_[cm⁻¹,km/mol]": [[764, 173], [876, 78], [3870, 122]], "atoms_Å": "Si 0.000 0.000 0.000; O 0.521 -0.098 1.563; H 0.685 -0.962 1.947"}}, {"species": "Si", "name": "silicon atom", "formula": "Si", "spin": "triplet", "⟨S²⟩_in_ωB97M-V": 2.002, "spins_tried": ["singlet", "triplet"], "electronic_energies_of_other_low_spins_over_this_one_kJ_per_mol": {"broken-symmetry singlet (a mixture of spins, with ⟨S²⟩ = 1.00 in ωB97M-V)": {"ωB97M-V": 36.5, "PBE0-D3(BJ)": 24.8, "r²SCAN-D4": 25.7, "ωB97M(2)": 41.6}}, "in_PBE0-D3(BJ)": {"centre's_intrinsic_spin_population": 2.0, "dipole_moment_D": 0.0, "highest_filled_level_eV": -5.61, "orbital_gap_eV": 2.22, "zero_point_energy_kJ_per_mol": 0.0, "entropy_at_298_K_J_per_mol_K": 168, "atoms_Å": "Si 0.000 0.000 0.000"}}, {"species": "OH", "name": "hydroxyl radical", "formula": "HO", "smiles": "[OH]", "spin": "doublet", "⟨S²⟩_in_ωB97M-V": 0.753}], "run_times": ["search over shapes, conformers and spins, with the learned potential OrbMol-v2, 2 runs (2 to 3 atoms): 11 to 14 s each on 4 vCPUs (AMD EPYC, Intel Xeon).", "PBE0-D3(BJ) relaxations and vibrations, in the DFT code, 3 runs (1 to 3 atoms): 5 to 73 s each on 4 vCPUs (AMD EPYC).", "single points in four functionals, with PBE0's charges and bond orders, in the DFT code, 4 runs (1 to 3 atoms): 7 to 34 s each on 4 vCPUs (AMD EPYC).", "CCSD(T) in a triple-zeta basis, and MP2 in a quadruple-zeta one, in the DFT code, 3 runs (1 to 3 atoms): 3 to 19 s each on 4 vCPUs (AMD EPYC).", "PBE0-D3(BJ) single points of the two unrelaxed fragments, in the DFT code (1 atoms): 8 s on 4 vCPUs (AMD EPYC)."]}